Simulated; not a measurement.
{"material": "amorphous SiO₂/largely crystalline HfO₂ with an oxide layer of 75% Ga and 25% Nb", "family": "dipole layers between amorphous silica and largely crystalline hafnia", "design": {"dopant": "Nb", "codopant": "Ga", "share": 75}, "added_cations_1e14_per_cm2": {"Ga": 5.44, "Nb": 1.81}, "method": "Learned potentials made this structure. NEP89 quenched the two films, and PET-MAD relaxed them, and then, with every mass set to 25 u, melted the middle of the stack at 5000 K, held it at 3200 K for 4.5 ps, cooled it to 1400 K in 9 ps and then to 100 K, and relaxed it. r²SCAN at 500 eV (PAW, Γ point, dipole correction) then relaxed it for up to 12 steps, towards 0.12 eV/Å. Atoms tagged 0 stayed where the potentials put them, and those tagged 2 moved as one body. The undoped stacks' and crystalline oxides' values were calculated beforehand in the DFT code, with the same PAW files. A threshold shift is the vacuum step of a blank, which is the same stack with a layer of HfO₂, less this stack's.", "check_against_measurements": "This method missed its check: for six elements, differences between mean shifts were 0.32 V off, where 0.25 was allowed and predicting no change gives 0.44. That supports a large change's direction, and not its size. The other quantities are unchecked. No measured shift was compared for Ga. No measured shift was compared for Nb.", "limits": "There is no silicon channel, gate metal or fixed charge, and the layer was put at the interface by hand. The potentials have no explicit long-range electrostatics. PET-MAD's energies favour large dipoles more than r²SCAN's do, so it probably exaggerates differences between layers. The slab's free faces can set its gap. The melt's height is fixed by an assumed volume for each oxide, which the added thickness mostly repeats.", "note": "This is one small glass. Its step scatters from glass to glass by 0.6 to 1.2 V, depending on the layer, so only the mean of many is a prediction. A state's shares are as the DFT code divides it among the atoms, and another division would give other shares.", "zero_of_the_shifts": "The blank only adds HfO₂ to HfO₂, which should shift nothing, yet its vacuum step lies 0.26 ± 0.05 V from that of the stack with no layer, for an unknown cause. So the zero of these shifts is unsure by about that much, and those from the blank were mostly more negative than the measured ones.", "threshold_shift_of_all_cells_V": {"mean": 0.107, "standard_error": 0.062, "cells": 126, "mean_from_the_stack_with_no_layer": 0.369}, "left_out_of_the_mean_because": "the gap was under 0.2 eV", "r2SCAN": {"vacuum_step_hafnia_less_silica_eV": -3.667, "slab_gap_eV": 0.046, "highest_filled_state_shares": {"O": 0.94, "Si": 0.06, "Hf": 0.0, "Ga": 0.0, "Nb": 0.0}, "lowest_empty_state_shares": {"O": 0.31, "Si": 0.0, "Hf": 0.04, "Ga": 0.03, "Nb": 0.61}, "threshold_shift_V": 2.239, "largest_force_left_eV_per_angstrom": 0.111, "dopants": {"Ga": {"effective_coordination_number": 3.86, "oxygen_bond_angstrom": 1.863, "share_of_its_oxygens_on_Si": 0.43, "share_of_its_oxygens_on_Hf": 0.52}, "Nb": {"effective_coordination_number": 4.48, "oxygen_bond_angstrom": 1.919, "share_of_its_oxygens_on_Si": 0.0, "share_of_its_oxygens_on_Hf": 0.73}}, "Si_O_Si_bridges": 41, "oxygens_on_one_Si": 14, "O_O_bonds": 0}, "structure_from_the_learned_potentials": {"cell_angstrom": [10.5, 10.5, 29.0], "elements": "O Si Si Si O O O Si O O O Si Si O Si O Si Si Si O Si O O Si O O O Si Si O O O O O Si O O Si O O Si O O O O Si O O Si O O O O Si O Si O O O Si Si O O Si O O O O O O O O O O O O O O O Hf O O O Hf O O O Hf O O Hf O Hf O O O O Hf O O O Hf O O Hf O O Hf Hf Hf O O O Hf O Hf O O O O O Hf Hf Hf Hf O O O Hf Hf O O Hf O O O Hf Hf Hf O Hf O O O O O O O Ga O O Nb O Nb O O Ga O Ga Ga O O O Ga Ga O", "tags": "0011110000011011100100011010011000111010011111001101010011111000110111101221211111121212122121112112222112212112212122121212211112221222112122211111111111111111111111", "positions_angstrom": [[3.377, 3.662, 5.997], [4.443, 4.417, 6.98], [7.118, 6.552, 9.165], [2.997, 1.082, 13.822], [8.525, 9.702, 16.207], [0.084, 5.282, 13.796], [4.053, 10.207, 8.445], [3.452, 9.07, 7.442], [10.32, 10.194, 5.81], [0.429, 7.787, 7.093], [9.6, 4.135, 7.308], [4.309, 7.943, 11.806], [5.098, 0.922, 8.723], [0.727, 4.237, 5.353], [4.999, 2.374, 15.876], [4.197, 1.722, 9.851], [1.411, 8.253, 11.431], [1.226, 7.245, 8.442], [0.24, 4.218, 8.427], [5.995, 5.402, 13.024], [5.361, 7.169, 6.925], [0.87, 9.965, 8.265], [9.397, 2.346, 5.319], [7.407, 8.366, 11.405], [0.77, 1.246, 10.177], [4.699, 8.564, 6.538], [8.207, 2.056, 10.894], [9.644, 3.925, 5.721], [10.428, 0.563, 8.94], [4.131, 0.085, 13.307], [9.049, 10.493, 9.491], [4.219, 6.012, 6.858], [7.773, 5.666, 7.952], [6.551, 6.678, 5.933], [1.383, 2.262, 11.265], [4.764, 3.863, 11.141], [10.044, 3.703, 9.766], [0.819, 9.331, 6.765], [3.697, 2.118, 14.864], [2.749, 7.837, 8.28], [1.814, 3.294, 6.199], [7.94, 7.692, 9.992], [2.134, 1.63, 12.56], [7.966, 7.446, 12.594], [8.583, 4.634, 11.72], [5.421, 5.282, 11.438], [6.019, 4.172, 6.588], [0.948, 5.666, 8.538], [7.815, 0.532, 10.379], [5.448, 1.691, 7.406], [9.992, 1.498, 7.687], [0.558, 9.458, 12.141], [1.41, 1.772, 5.789], [3.844, 3.267, 9.927], [2.364, 9.515, 6.314], [7.235, 5.285, 6.443], [5.758, 8.467, 11.368], [2.302, 3.371, 10.548], [0.834, 7.799, 9.977], [9.188, 3.325, 11.067], [1.48, 6.197, 13.871], [4.112, 3.984, 8.505], [5.928, 7.349, 8.453], [10.37, 1.303, 6.105], [6.523, 5.561, 10.31], [10.495, 2.864, 12.082], [1.483, 3.366, 7.797], [7.811, 9.939, 11.596], [6.432, 0.462, 9.595], [6.294, 1.516, 15.346], [4.218, 6.377, 11.389], [8.346, 4.826, 5.326], [1.871, 4.934, 16.632], [3.398, 5.244, 21.863], [10.397, 10.493, 21.86], [8.625, 1.18, 20.048], [6.896, 7.771, 21.673], [5.208, 6.633, 19.864], [2.918, 5.411, 13.986], [2.318, 10.372, 16.812], [1.134, 8.932, 17.258], [8.837, 3.688, 19.668], [10.148, 1.281, 17.876], [10.398, 3.77, 23.249], [1.656, 1.306, 20.083], [8.646, 2.476, 23.62], [1.292, 3.583, 18.914], [1.647, 1.107, 22.143], [4.578, 1.753, 17.37], [5.146, 7.729, 23.628], [3.398, 3.768, 23.246], [7.065, 1.073, 18.1], [5.149, 1.106, 22.143], [5.511, 6.746, 15.695], [3.286, 9.929, 18.616], [6.647, 8.986, 17.723], [3.396, 2.517, 21.659], [10.43, 2.307, 19.607], [10.207, 6.554, 18.052], [1.651, 4.916, 23.68], [3.397, 10.49, 21.857], [8.647, 6.362, 22.16], [1.646, 2.476, 23.613], [6.71, 4.16, 18.427], [3.204, 2.386, 19.147], [8.648, 10.173, 23.677], [10.398, 5.246, 21.867], [6.906, 7.844, 19.522], [10.396, 9.026, 23.255], [1.501, 6.923, 17.135], [3.512, 6.919, 17.828], [5.147, 2.475, 23.615], [10.39, 2.521, 21.662], [8.294, 5.616, 13.426], [5.148, 4.915, 23.678], [8.733, 10.442, 18.047], [10.388, 7.773, 21.674], [8.645, 7.73, 23.635], [4.174, 9.76, 16.22], [6.896, 2.519, 21.66], [5.353, 9.185, 19.817], [8.647, 1.109, 22.145], [5.085, 5.274, 17.727], [5.15, 6.358, 22.156], [6.899, 3.768, 23.248], [8.889, 8.891, 19.313], [6.575, 9.228, 14.723], [1.606, 7.364, 19.769], [5.269, 10.468, 18.186], [3.397, 9.024, 23.252], [6.899, 5.244, 21.865], [1.648, 10.171, 23.674], [8.626, 5.175, 18.342], [5.146, 10.171, 23.675], [1.645, 7.73, 23.627], [8.649, 4.917, 23.681], [3.56, 8.029, 19.553], [7.042, 2.508, 19.556], [6.898, 9.024, 23.254], [3.997, 4.148, 18.862], [1.648, 6.359, 22.157], [6.898, 10.491, 21.86], [3.395, 7.769, 21.671], [8.567, 6.474, 20.042], [2.141, 1.819, 17.37], [7.074, 6.566, 17.799], [8.399, 3.837, 14.297], [5.087, 4.0, 16.127], [10.226, 7.612, 19.685], [0.772, 2.686, 15.11], [4.326, 7.859, 13.494], [0.952, 3.391, 16.855], [1.403, 7.018, 12.478], [7.082, 7.834, 16.056], [8.317, 6.779, 15.297], [5.118, 1.493, 19.863], [4.597, 6.07, 14.17], [9.224, 0.764, 13.985], [4.752, 9.397, 14.493], [0.226, 10.371, 13.628], [1.368, 7.182, 15.172], [1.813, 0.178, 14.676], [9.7, 4.025, 17.09], [7.693, 0.35, 14.926], [10.108, 3.418, 13.976], [2.994, 8.706, 11.291]]}, "structure_after_r2SCAN": {"cell_angstrom": [10.5, 10.5, 29.0], "elements": "O Si Si Si O O O Si O O O Si Si O Si O Si Si Si O Si O O Si O O O Si Si O O O O O Si O O Si O O Si O O O O Si O O Si O O O O Si O Si O O O Si Si O O Si O O O O O O O O O O O O O O O Hf O O O Hf O O O Hf O O Hf O Hf O O O O Hf O O O Hf O O Hf O O Hf Hf Hf O O O Hf O Hf O O O O O Hf Hf Hf Hf O O O Hf Hf O O Hf O O O Hf Hf Hf O Hf O O O O O O O Ga O O Nb O Nb O O Ga O Ga Ga O O O Ga Ga O", "tags": "0011110000011011100100011010011000111010011111001101010011111000110111101221211111121212122121112112222112212112212122121212211112221222112122211111111111111111111111", "positions_angstrom": [[3.377, 3.662, 5.997], [4.443, 4.417, 6.98], [7.124, 6.549, 9.14], [3.025, 0.915, 13.691], [8.603, 9.417, 15.862], [0.113, 5.09, 13.678], [4.053, 10.207, 8.445], [3.452, 9.07, 7.442], [10.32, 10.194, 5.81], [0.429, 7.787, 7.093], [9.6, 4.135, 7.308], [4.285, 7.833, 11.69], [5.119, 0.896, 8.738], [0.727, 4.237, 5.353], [5.082, 2.156, 15.656], [4.146, 1.658, 9.86], [1.397, 8.159, 11.366], [1.226, 7.245, 8.442], [0.24, 4.218, 8.427], [6.006, 5.296, 12.899], [5.361, 7.169, 6.925], [0.87, 9.965, 8.265], [9.397, 2.346, 5.319], [7.401, 8.303, 11.407], [0.793, 1.201, 10.156], [4.699, 8.564, 6.538], [8.186, 1.979, 10.903], [9.644, 3.925, 5.721], [10.428, 0.563, 8.94], [4.148, -0.064, 13.135], [9.056, 10.471, 9.507], [4.219, 6.012, 6.858], [7.773, 5.666, 7.952], [6.551, 6.678, 5.933], [1.399, 2.217, 11.224], [4.8, 3.764, 11.091], [10.066, 3.62, 9.734], [0.819, 9.331, 6.765], [3.746, 1.956, 14.702], [2.749, 7.837, 8.28], [1.814, 3.294, 6.199], [7.947, 7.667, 9.995], [2.089, 1.479, 12.499], [7.944, 7.36, 12.592], [8.583, 4.54, 11.629], [5.43, 5.194, 11.323], [6.019, 4.172, 6.588], [0.948, 5.666, 8.538], [7.797, 0.454, 10.388], [5.582, 1.746, 7.538], [9.992, 1.498, 7.687], [0.543, 9.328, 12.109], [1.41, 1.772, 5.789], [3.843, 3.207, 9.888], [2.364, 9.515, 6.314], [7.235, 5.285, 6.443], [5.754, 8.382, 11.372], [2.316, 3.352, 10.564], [0.764, 7.789, 9.934], [9.191, 3.223, 11.002], [1.492, 5.993, 13.688], [4.112, 3.984, 8.505], [5.928, 7.349, 8.453], [10.37, 1.303, 6.105], [6.559, 5.515, 10.256], [10.49, 2.773, 12.02], [1.483, 3.366, 7.797], [7.824, 9.87, 11.636], [6.382, 0.347, 9.694], [6.342, 1.3, 15.082], [4.22, 6.278, 11.243], [8.346, 4.826, 5.326], [2.034, 4.659, 16.424], [3.484, 4.804, 21.517], [10.483, 10.053, 21.514], [8.734, 0.763, 19.698], [6.983, 7.331, 21.327], [5.283, 6.251, 19.561], [2.923, 5.194, 13.779], [2.268, 10.068, 16.662], [1.11, 8.608, 17.142], [8.911, 3.282, 19.343], [10.347, 0.808, 17.548], [10.484, 3.33, 22.903], [1.726, 0.898, 19.757], [8.732, 2.036, 23.274], [1.412, 3.232, 18.695], [1.734, 0.667, 21.797], [4.742, 1.525, 17.169], [5.233, 7.289, 23.282], [3.484, 3.329, 22.9], [7.189, 0.7, 17.754], [5.235, 0.666, 21.797], [5.554, 6.556, 15.457], [3.356, 9.618, 18.379], [6.764, 8.668, 17.442], [3.482, 2.078, 21.313], [10.527, 1.923, 19.254], [10.271, 6.151, 17.765], [1.738, 4.476, 23.334], [3.484, 10.051, 21.511], [8.734, 5.922, 21.814], [1.733, 2.036, 23.268], [6.776, 3.8, 18.164], [3.321, 2.073, 18.913], [8.734, 9.733, 23.331], [10.484, 4.806, 21.521], [6.995, 7.468, 19.198], [10.483, 8.586, 22.909], [1.57, 6.608, 16.926], [3.618, 6.646, 17.539], [5.234, 2.035, 23.269], [10.476, 2.081, 21.316], [8.231, 5.469, 13.305], [5.234, 4.475, 23.332], [8.857, 10.049, 17.73], [10.475, 7.333, 21.328], [8.731, 7.29, 23.289], [4.185, 9.542, 16.033], [6.982, 2.079, 21.314], [5.444, 8.81, 19.482], [8.733, 0.669, 21.799], [5.16, 5.0, 17.503], [5.236, 5.918, 21.81], [6.985, 3.328, 22.902], [8.96, 8.48, 18.997], [6.578, 9.055, 14.489], [1.693, 6.96, 19.432], [5.337, 10.144, 17.857], [3.484, 8.584, 22.906], [6.986, 4.804, 21.519], [1.735, 9.731, 23.328], [8.67, 4.78, 18.019], [5.233, 9.731, 23.329], [1.731, 7.29, 23.281], [8.736, 4.477, 23.335], [3.65, 7.706, 19.256], [7.129, 2.114, 19.207], [6.984, 8.584, 22.908], [4.08, 3.835, 18.63], [1.734, 5.919, 21.811], [6.985, 10.051, 21.514], [3.482, 7.329, 21.326], [8.639, 6.054, 19.719], [2.305, 1.547, 17.11], [7.113, 6.213, 17.523], [8.376, 3.727, 14.252], [5.175, 3.777, 15.9], [10.308, 7.22, 19.352], [0.857, 2.473, 14.859], [4.238, 7.695, 13.374], [1.131, 3.101, 16.597], [1.396, 6.864, 12.334], [7.14, 7.614, 15.771], [8.445, 6.548, 15.177], [5.234, 1.088, 19.581], [4.565, 5.902, 13.995], [9.286, 0.757, 13.9], [4.761, 9.225, 14.296], [0.27, 10.355, 13.505], [1.439, 6.963, 15.008], [1.872, -0.018, 14.566], [9.846, 3.611, 16.875], [7.724, 0.138, 14.65], [10.062, 3.262, 13.89], [2.972, 8.606, 11.202]]}, "run_times": ["melt and quench of 2 cells with the learned potential PET-MAD, 64 runs (166 atoms): 2,062 to 4,913 s each on 4 vCPUs (AMD EPYC, Intel Xeon).", "r²SCAN relaxation, 128 runs (166 atoms): 105 to 1,262 s each on 16 vCPUs (AMD EPYC, Intel Xeon).", "HSE06 single point, 4 runs (166 atoms): 441 to 734 s each on 16 vCPUs (AMD EPYC)."]}